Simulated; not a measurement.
{"formula": "CdZnGe2P4", "space_group": "I-4", "property": "point defect", "of": {"defect": "C on P's site"}, "method": {"name": "r²SCAN supercell at one k-point, searched from several starting structures in PBEsol, corrected for its size, and set against HSE06's band edges", "program": "VASP 6.6.1, with our DFT code for the band edges and the permittivity, and pydefect 0.10.1 for the correction", "known_error": "Twenty-four acceptors' levels were 0.26 eV from measured ones on average, and mostly too deep; formation energies were 0.5 eV off for Schottky and Frenkel pairs, nearly all in halides, and a like calculation of neutral oxygen vacancies was 0.8 eV off."}, "notes": ["Charges from +1 to −1 were calculated, in a supercell of 48 atoms whose images lie 10.4 Å apart. There, at one mean-value k-point, away from Γ, VASP relaxed ten defect structures with PBEsol, and then, with r²SCAN, the best at each charge that the defect held. A relaxation stops, often at its first step in the second functional, once it is predicted to gain under 4 meV more in the first or 8 meV in the second, and that gain is counted. One that runs out of steps may have up to 50 meV left. The size correction (after Kumagai and Oba) uses a static permittivity of 12.8 to 12.9 by axis.", "Only the nearest neighbours are listed, so longer bonds may be left out.", "The remaining notes are on the crystal's structure and ground state.", "The gap in r²SCAN is typically 20 to 30% too narrow, by our tests."], "values": {"host_band_gap_eV": 1.84, "stable_charges": [0, -1], "transition_levels": [{"charges": "0/-1", "above_valence_band_eV": 0.03, "below_conduction_band_eV": 1.82, "kind": "shallow acceptor"}], "formation_energy_with_fermi_level_at_valence_band_top_eV": {"+1": 3.22, "0": 3.02, "-1": 3.05}, "formation_energy_with_fermi_level_in_mid_gap_eV": 2.13, "growth_for_these_energies": {"favours_the_defect": "most", "chemical_potentials_from_elements_at_0_K_eV": {"C": 0.0, "P": -0.32}, "in_equilibrium_with": ["the phases into which the crystal would decompose, in its place", "elemental C", "elemental Ge", "solid CdGeP₂ from the Materials Project", "solid Cd₃P₂ from the Materials Project"]}}, "structure": {"cell": {"a": 5.594, "c": 10.817}, "sites": [["Cd", "2a", 0, 0, 0], ["Zn", "2c", 0, 0.5, 0.25], ["Ge", "2b", 0, 0, 0.5], ["Ge", "2d", 0, 0.5, 0.75], ["P", "8g", 0.2311, 0.2379, 0.6302]], "relaxed_in": "r²SCAN", "starting_structure": "a calculated one from the Open Quantum Materials Database"}, "ground_state": {"method": "r²SCAN", "program": "our DFT code", "energy_above_hull_meV_per_atom": 12, "magnetic_order": "none"}, "notes_on_the_results": {"notes": ["Aligned by the mean electrostatic potential, HSE06's valence-band top lies 0.27 eV below r²SCAN's, and its conduction-band bottom 0.19 eV above r²SCAN's, whose gap is 1.38 eV with the supercell's settings. Unless it is said below, a deep level stays put while those edges move, so its depth changes by that edge's shift.", "The level (0/−1) is shallow: no deeper state of its hole was found by a search that began in PBEsol, and a hydrogen-like model with a calculated band mass of 0.35 free-electron masses binds it by roughly 0.029 eV. No positive state was found to be stable in the gap (though the crossing (+1/−1) lies only 0.08 eV inside the valence band).", "At a charge of −1, it has 2 Ge at 1.98 Å, 1 Zn at 2.07 Å and 1 Cd at 2.26 Å, where P had 2 Ge at 2.34 Å, 1 Zn at 2.39 Å and 1 Cd at 2.53 Å.", "At a charge of +1 it or the atoms near it can rearrange, but the best such structure that was found misses being stable by 0.20 eV where it comes nearest: it has 1 P at 1.89 Å, 2 Ge at 2.03 to 2.08 Å and 1 Zn at 2.13 Å, where P had 2 Ge at 2.34 Å, 1 Zn at 2.39 Å and 1 Cd at 2.53 Å (of which 1 Cd is now 3.83 Å away), and lies 1.0 Å off the site, and one P atom has moved 0.9 Å towards the defect's site.", "These energies put the crystal 12 meV per atom above its competing phases of other formulas, which is within the functional's error, so it is taken as level with them, which narrows the chemical potentials' range or fixes them."]}, "run_times": {"this_property": ["Our DFT code, r²SCAN single point (8 atoms, 4×4×4 k-mesh): 5 s on 4 vCPUs (Intel Xeon 6975P-C).", "Our DFT code, HSE06 single point with band energies (8 atoms, 5×5×5 k-mesh, bands at 2 k-points): 71 s on 16 vCPUs (AMD EPYC).", "Our DFT code, r²SCAN single point with band energies (8 atoms, 128 k-points, bands at 4 k-points): 6 s on 4 vCPUs (AMD EPYC).", "Our DFT code, r²SCAN DFPT Γ-point phonons, permittivity and Born charges with their ground state (8 atoms, 128 k-points, 9×9×9 k-mesh for the density and further k-points of its own for the field's response): 1.7 min on 16 vCPUs (AMD EPYC).", "pydefect, finite-size charge corrections, 9 runs: 2 to 3 s each on 4 vCPUs (AMD EPYC), summing to 21 s.", "Its runs, timed or not, include those on the perfect crystal, and any on an element, but not those behind its hull of competing phases."]}}